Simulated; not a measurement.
{"material": "amorphous Be₀.₉Mg₀.₁O₁ on 4H-SiC", "family": "amorphous insulators on GaN and silicon carbide", "design": {"channel": "4H-SiC", "host": "Be", "guest": "Mg", "share": 0.1, "nitrogen": 0}, "what": "one periodic stack of amorphous Be₀.₉Mg₀.₁O₁ and 4H-SiC(0001), with two interfaces", "formula": "Be63Mg7C120H24O82Si120", "method": "Quenched from the melt with the learned potential PET-MAD, and partly relaxed in r²SCAN with the channel's inner planes held. The barriers use this stack's line-up, HSE06 edges for the channel, and dielectric-dependent PBE0 edges for the vibrating glass. The channel is two mirrored halves, whose backs are capped with hydrogen and face each other across a gap.", "check_against_measurements": {"summary": "Barriers for holes were compared with 18 photoemission values from three groups, mostly of simple oxides on GaN. A change of insulator within one group's values was 0.63 eV off, against 1.03 eV for predicting no change, but among the metal oxides alone it was hardly better than predicting no change. Barriers for electrons failed the same check (1.6 eV off, no better than no change), and oxynitrides, the interface's own dipole and the other properties are unchecked.", "properties": {"barrier for holes": {"bar": "missed, with an error in a change of 0.63 eV, where 0.5 was allowed and predicting no change gives 1.03", "least_change_taken_as_resolved": "0.65 eV"}}, "failed": {"barrier for electrons": "an error in a change of 1.63 eV, against a bar of 0.50 and 1.60 for predicting no change"}}, "known_limit": "Against 12 measured cases on GaN and SiC, ten of this method's conduction edges were within about 0.8 eV, as often high as low. MgO's was about 3 eV too low, and that of an oxide of Al and Ti 1.5 eV too high. So a change in the barrier for electrons between insulators was no better than predicting none.", "caveats": ["By our own rule, a cell is partly crystallised if its cations' strongest Bragg peak is over half a perfect crystal's. Glassy ones have 0.15 to 0.4 of it, and some lie between.", "The hybrid's gaps of these glasses can miss those of real films by about 2 eV either way. Silica's is 9.9 eV against a measured 8.9 (Afanas'ev and Stesmans, 2000), and MgO's barriers on GaN are 2.3 eV for holes and 0.1 for electrons, against a measured 1.2 and 2.8 (Supardan and colleagues, 2019)."], "quench_ps": 14.7, "partly_crystallised": false, "strongest_bragg_peak_of_the_cations": 0.173, "barriers_ev": {"electrons": 2.052, "holes": 2.724}, "r2scan_gap_at_one_k_point_ev": 2.62, "largest_force_left_ev_angstrom": 0.058, "structure_from_learned_potential": {"lattice_angstrom": [[9.228, 5.328, 0.0], [-9.228, 5.328, 0.0], [0.0, 0.0, 43.358]], "sites_fractional": [["Si", 0.002, 0.5003, 0.6329], ["Si", 0.1705, 0.8314, 0.6297], ["Si", 0.007, 0.9993, 0.6306], ["Si", 0.173, 0.3292, 0.6314], ["Si", 0.3332, 0.6685, 0.6326], ["Si", 0.3371, 0.1623, 0.6304], ["Si", 0.5022, 0.5028, 0.6326], ["Si", 0.6685, 0.8316, 0.6327], ["Si", 0.5043, 0.0011, 0.6305], ["Si", 0.6707, 0.3361, 0.6342], ["Si", 0.8442, 0.6732, 0.634], ["Si", 0.8355, 0.1637, 0.6328], ["C", 0.1679, 0.6644, 0.6167], ["C", 0.3367, 0.998, 0.616], ["C", 0.1712, 0.1654, 0.6162], ["C", 0.3353, 0.5014, 0.6182], ["C", 0.5023, 0.8321, 0.6178], ["C", 0.5021, 0.3346, 0.6189], ["C", 0.6717, 0.666, 0.619], ["C", 0.8366, 0.9972, 0.618], ["C", 0.6713, 0.1694, 0.6178], ["C", 0.8369, 0.5023, 0.6189], ["C", 0.005, 0.8339, 0.6164], ["C", 0.0044, 0.3327, 0.6192], ["Si", 0.1667, 0.666, 0.5736], ["Si", 0.3337, 0.9996, 0.5731], ["Si", 0.1672, 0.1664, 0.5732], ["Si", 0.3335, 0.5004, 0.5741], ["Si", 0.5002, 0.8328, 0.574], ["Si", 0.5006, 0.3339, 0.5744], ["Si", 0.6678, 0.6664, 0.5746], ["Si", 0.8335, 0.9992, 0.5742], ["Si", 0.6678, 0.1677, 0.5743], ["Si", 0.8339, 0.5006, 0.5747], ["Si", 0.0002, 0.833, 0.5734], ["Si", 0.0006, 0.3334, 0.5746], ["C", 0.1667, 0.5, 0.5596], ["C", 0.3333, 0.8333, 0.5596], ["C", 0.1667, 1.0, 0.5596], ["C", 0.3333, 0.3333, 0.5596], ["C", 0.5, 0.6667, 0.5596], ["C", 0.5, 0.1667, 0.5596], ["C", 0.6667, 0.5, 0.5596], ["C", 0.8333, 0.8333, 0.5596], ["C", 0.6667, 1.0, 0.5596], ["C", 0.8333, 0.3333, 0.5596], ["C", 0.0, 0.6667, 0.5596], ["C", 0.0, 0.1667, 0.5596], ["Si", 0.1667, 0.5, 0.5159], ["Si", 0.3333, 0.8333, 0.5159], ["Si", 0.1667, 1.0, 0.5159], ["Si", 0.3333, 0.3333, 0.5159], ["Si", 0.5, 0.6667, 0.5159], ["Si", 0.5, 0.1667, 0.5159], ["Si", 0.6667, 0.5, 0.5159], ["Si", 0.8333, 0.8333, 0.5159], ["Si", 0.6667, 1.0, 0.5159], ["Si", 0.8333, 0.3333, 0.5159], ["Si", 0.0, 0.6667, 0.5159], ["Si", 0.0, 0.1667, 0.5159], ["C", 0.1667, 0.6667, 0.5014], ["C", 0.3333, 0.0, 0.5014], ["C", 0.1667, 0.1667, 0.5014], ["C", 0.3333, 0.5, 0.5014], ["C", 0.5, 0.8333, 0.5014], ["C", 0.5, 0.3333, 0.5014], ["C", 0.6667, 0.6667, 0.5014], ["C", 0.8333, 0.0, 0.5014], ["C", 0.6667, 0.1667, 0.5014], ["C", 0.8333, 0.5, 0.5014], ["C", 0.0, 0.8333, 0.5014], ["C", 0.0, 0.3333, 0.5014], ["Si", 0.1667, 0.6667, 0.4578], ["Si", 0.3333, 0.0, 0.4578], ["Si", 0.1667, 0.1667, 0.4578], ["Si", 0.3333, 0.5, 0.4578], ["Si", 0.5, 0.8333, 0.4578], ["Si", 0.5, 0.3333, 0.4578], ["Si", 0.6667, 0.6667, 0.4578], ["Si", 0.8333, 0.0, 0.4578], ["Si", 0.6667, 0.1667, 0.4578], ["Si", 0.8333, 0.5, 0.4578], ["Si", 0.0, 0.8333, 0.4578], ["Si", 0.0, 0.3333, 0.4578], ["C", 1.0, 0.5, 0.4434], ["C", 0.1667, 0.8333, 0.4434], ["C", 0.0, 0.0, 0.4434], ["C", 0.1667, 0.3333, 0.4434], ["C", 0.3333, 0.6667, 0.4434], ["C", 0.3333, 0.1667, 0.4434], ["C", 0.5, 0.5, 0.4434], ["C", 0.6667, 0.8333, 0.4434], ["C", 0.5, 1.0, 0.4434], ["C", 0.6667, 0.3333, 0.4434], ["C", 0.8333, 0.6667, 0.4434], ["C", 0.8333, 0.1667, 0.4434], ["Si", 1.0, 0.5, 0.3998], ["Si", 0.1667, 0.8333, 0.3998], ["Si", 0.0, 0.0, 0.3998], ["Si", 0.1667, 0.3333, 0.3998], ["Si", 0.3333, 0.6667, 0.3998], ["Si", 0.3333, 0.1667, 0.3998], ["Si", 0.5, 0.5, 0.3998], ["Si", 0.6667, 0.8333, 0.3998], ["Si", 0.5, 1.0, 0.3998], ["Si", 0.6667, 0.3333, 0.3998], ["Si", 0.8333, 0.6667, 0.3998], ["Si", 0.8333, 0.1667, 0.3998], ["C", 0.1667, 0.6667, 0.3852], ["C", 0.3333, 0.0, 0.3852], ["C", 0.1667, 0.1667, 0.3852], ["C", 0.3333, 0.5, 0.3852], ["C", 0.5, 0.8333, 0.3852], ["C", 0.5, 0.3333, 0.3852], ["C", 0.6667, 0.6667, 0.3852], ["C", 0.8333, 0.0, 0.3852], ["C", 0.6667, 0.1667, 0.3852], ["C", 0.8333, 0.5, 0.3852], ["C", 0.0, 0.8333, 0.3852], ["C", 0.0, 0.3333, 0.3852], ["H", 0.1667, 0.6667, 0.3605], ["H", 0.3333, 0.0, 0.3605], ["H", 0.1667, 0.1667, 0.3605], ["H", 0.3333, 0.5, 0.3605], ["H", 0.5, 0.8333, 0.3605], ["H", 0.5, 0.3333, 0.3605], ["H", 0.6667, 0.6667, 0.3605], ["H", 0.8333, 0.0, 0.3605], ["H", 0.6667, 0.1667, 0.3605], ["H", 0.8333, 0.5, 0.3605], ["H", 0.0, 0.8333, 0.3605], ["H", 0.0, 0.3333, 0.3605], ["Si", 0.0039, 0.5031, 0.0005], ["Si", 0.1643, 0.8327, 0.0004], ["Si", 0.9966, 0.0057, 0.0019], ["Si", 0.1613, 0.3347, 0.0012], ["Si", 0.3346, 0.6763, 0.0002], ["Si", 0.3221, 0.1663, 0.9985], ["Si", 0.501, 0.5083, 0.9978], ["Si", 0.6689, 0.836, 0.0006], ["Si", 0.5058, 0.006, 0.9992], ["Si", 0.6603, 0.3334, 0.9979], ["Si", 0.8384, 0.6754, 0.9974], ["Si", 0.8319, 0.1756, 0.0011], ["C", 0.1669, 0.6701, 0.0156], ["C", 0.334, 0.0024, 0.0123], ["C", 0.163, 0.17, 0.016], ["C", 0.332, 0.5049, 0.0129], ["C", 0.5031, 0.8378, 0.0144], ["C", 0.4944, 0.3359, 0.0121], ["C", 0.67, 0.67, 0.014], ["C", 0.8301, 0.005, 0.0148], ["C", 0.6648, 0.1715, 0.0151], ["C", 0.8326, 0.5033, 0.0117], ["C", 0.0012, 0.8391, 0.0145], ["C", 0.9984, 0.3369, 0.0161], ["Si", 0.1667, 0.667, 0.0585], ["Si", 0.3337, 0.0007, 0.0573], ["Si", 0.1664, 0.1673, 0.0587], ["Si", 0.3333, 0.5009, 0.0574], ["Si", 0.5007, 0.8341, 0.0581], ["Si", 0.4989, 0.3338, 0.0569], ["Si", 0.6675, 0.6669, 0.0576], ["Si", 0.8325, 0.0008, 0.0584], ["Si", 0.6662, 0.1676, 0.0582], ["Si", 0.8328, 0.5006, 0.0569], ["Si", 0.0, 0.8339, 0.0581], ["Si", 0.9996, 0.3339, 0.0588], ["C", 0.1667, 0.5, 0.0725], ["C", 0.3333, 0.8333, 0.0725], ["C", 0.1667, 1.0, 0.0725], ["C", 0.3333, 0.3333, 0.0725], ["C", 0.5, 0.6667, 0.0725], ["C", 0.5, 0.1667, 0.0725], ["C", 0.6667, 0.5, 0.0725], ["C", 0.8333, 0.8333, 0.0725], ["C", 0.6667, 1.0, 0.0725], ["C", 0.8333, 0.3333, 0.0725], ["C", 0.0, 0.6667, 0.0725], ["C", 0.0, 0.1667, 0.0725], ["Si", 0.1667, 0.5, 0.1161], ["Si", 0.3333, 0.8333, 0.1161], ["Si", 0.1667, 1.0, 0.1161], ["Si", 0.3333, 0.3333, 0.1161], ["Si", 0.5, 0.6667, 0.1161], ["Si", 0.5, 0.1667, 0.1161], ["Si", 0.6667, 0.5, 0.1161], ["Si", 0.8333, 0.8333, 0.1161], ["Si", 0.6667, 1.0, 0.1161], ["Si", 0.8333, 0.3333, 0.1161], ["Si", 0.0, 0.6667, 0.1161], ["Si", 0.0, 0.1667, 0.1161], ["C", 0.1667, 0.6667, 0.1307], ["C", 0.3333, 0.0, 0.1307], ["C", 0.1667, 0.1667, 0.1307], ["C", 0.3333, 0.5, 0.1307], ["C", 0.5, 0.8333, 0.1307], ["C", 0.5, 0.3333, 0.1307], ["C", 0.6667, 0.6667, 0.1307], ["C", 0.8333, 0.0, 0.1307], ["C", 0.6667, 0.1667, 0.1307], ["C", 0.8333, 0.5, 0.1307], ["C", 0.0, 0.8333, 0.1307], ["C", 0.0, 0.3333, 0.1307], ["Si", 0.1667, 0.6667, 0.1742], ["Si", 0.3333, 0.0, 0.1742], ["Si", 0.1667, 0.1667, 0.1742], ["Si", 0.3333, 0.5, 0.1742], ["Si", 0.5, 0.8333, 0.1742], ["Si", 0.5, 0.3333, 0.1742], ["Si", 0.6667, 0.6667, 0.1742], ["Si", 0.8333, 0.0, 0.1742], ["Si", 0.6667, 0.1667, 0.1742], ["Si", 0.8333, 0.5, 0.1742], ["Si", 0.0, 0.8333, 0.1742], ["Si", 0.0, 0.3333, 0.1742], ["C", 1.0, 0.5, 0.1886], ["C", 0.1667, 0.8333, 0.1886], ["C", 0.0, 0.0, 0.1886], ["C", 0.1667, 0.3333, 0.1886], ["C", 0.3333, 0.6667, 0.1886], ["C", 0.3333, 0.1667, 0.1886], ["C", 0.5, 0.5, 0.1886], ["C", 0.6667, 0.8333, 0.1886], ["C", 0.5, 1.0, 0.1886], ["C", 0.6667, 0.3333, 0.1886], ["C", 0.8333, 0.6667, 0.1886], ["C", 0.8333, 0.1667, 0.1886], ["Si", 1.0, 0.5, 0.2323], ["Si", 0.1667, 0.8333, 0.2323], ["Si", 0.0, 0.0, 0.2323], ["Si", 0.1667, 0.3333, 0.2323], ["Si", 0.3333, 0.6667, 0.2323], ["Si", 0.3333, 0.1667, 0.2323], ["Si", 0.5, 0.5, 0.2323], ["Si", 0.6667, 0.8333, 0.2323], ["Si", 0.5, 1.0, 0.2323], ["Si", 0.6667, 0.3333, 0.2323], ["Si", 0.8333, 0.6667, 0.2323], ["Si", 0.8333, 0.1667, 0.2323], ["C", 0.1667, 0.6667, 0.2468], ["C", 0.3333, 0.0, 0.2468], ["C", 0.1667, 0.1667, 0.2468], ["C", 0.3333, 0.5, 0.2468], ["C", 0.5, 0.8333, 0.2468], ["C", 0.5, 0.3333, 0.2468], ["C", 0.6667, 0.6667, 0.2468], ["C", 0.8333, 0.0, 0.2468], ["C", 0.6667, 0.1667, 0.2468], ["C", 0.8333, 0.5, 0.2468], ["C", 0.0, 0.8333, 0.2468], ["C", 0.0, 0.3333, 0.2468], ["H", 0.1667, 0.6667, 0.2715], ["H", 0.3333, 0.0, 0.2715], ["H", 0.1667, 0.1667, 0.2715], ["H", 0.3333, 0.5, 0.2715], ["H", 0.5, 0.8333, 0.2715], ["H", 0.5, 0.3333, 0.2715], ["H", 0.6667, 0.6667, 0.2715], ["H", 0.8333, 0.0, 0.2715], ["H", 0.6667, 0.1667, 0.2715], ["H", 0.8333, 0.5, 0.2715], ["H", 0.0, 0.8333, 0.2715], ["H", 0.0, 0.3333, 0.2715], ["O", 0.6103, 0.2978, 0.8405], ["O", 0.3246, 0.1641, 0.8573], ["Be", 0.4689, 0.9451, 0.8258], ["O", 0.1178, 0.1035, 0.8144], ["O", 0.1141, 0.7736, 0.8648], ["O", 0.3052, 0.4923, 0.7166], ["O", 0.4276, 0.4388, 0.8719], ["Be", 0.2339, 0.9175, 0.7373], ["Be", 0.0742, 0.6531, 0.8887], ["O", 0.994, 0.3435, 0.7215], ["O", 0.4663, 0.8385, 0.91], ["O", 0.0435, 0.3533, 0.8092], ["Be", 0.5624, 0.7312, 0.7432], ["O", 0.8766, 0.7125, 0.6712], ["O", 0.8625, 0.7072, 0.9599], ["Be", 0.6845, 0.2131, 0.8509], ["Be", 0.4035, 0.2792, 0.8817], ["Be", 0.7957, 0.6739, 0.8376], ["O", 0.4122, 0.2512, 0.8018], ["O", 0.0329, 0.9847, 0.8645], ["Be", 0.6495, 0.6034, 0.7538], ["O", 0.8387, 0.4832, 0.7217], ["O", 0.1525, 0.6169, 0.7187], ["O", 0.1302, 0.3315, 0.8648], ["O", 0.0666, 0.8898, 0.914], ["O", 0.4652, 0.8053, 0.8132], ["Be", 0.0767, 0.9934, 0.741], ["Be", 0.8245, 0.2071, 0.7349], ["Be", 0.7221, 0.9976, 0.8475], ["Be", 0.9998, 0.3378, 0.9493], ["O", 0.2695, 0.1477, 0.9625], ["Be", 0.0401, 0.8549, 0.6828], ["O", 0.8816, 0.0877, 0.8338], ["O", 0.4733, 0.7838, 0.7241], ["O", 0.6276, 0.5575, 0.8256], ["O", 0.251, 0.8132, 0.762], ["Be", 0.9477, 0.9802, 0.833], ["O", 0.6639, 0.6764, 0.7206], ["O", 0.6901, 0.3734, 0.7816], ["Be", 0.3404, 0.6597, 0.7082], ["Be", 0.0098, 0.006, 0.9016], ["Be", 0.9567, 0.3802, 0.7844], ["Be", 0.3841, 0.0333, 0.6842], ["O", 0.8351, 0.7171, 0.8747], ["O", 0.4464, 0.2304, 0.91], ["Be", 0.1832, 0.7993, 0.8323], ["Be", 0.0205, 0.8373, 0.8774], ["O", 0.9146, 0.5226, 0.8884], ["Be", 0.9804, 0.478, 0.708], ["O", 0.061, 0.8584, 0.7193], ["O", 0.1573, 0.1413, 0.7175], ["Be", 0.3435, 0.6754, 0.8328], ["O", 0.8079, 0.6487, 0.7643], ["O", 0.166, 0.8217, 0.6683], ["O", 0.176, 0.6634, 0.9135], ["Be", 0.7157, 0.3416, 0.7038], ["Be", 0.6005, 0.6782, 0.9435], ["O", 0.4895, 0.5217, 0.6711], ["Be", 0.6948, 0.1958, 0.9461], ["Be", 0.8276, 0.5064, 0.7611], ["O", 0.5138, 0.538, 0.9609], ["Be", 0.0148, 0.8037, 0.945], ["Be", 0.2918, 0.2095, 0.7423], ["Be", 0.5528, 0.5261, 0.8968], ["O", 0.3378, 0.5144, 0.8244], ["O", 0.5365, 0.0986, 0.7708], ["O", 0.9844, 0.0155, 0.9637], ["Be", 0.8841, 0.4655, 0.8545], ["Be", 0.1912, 0.1371, 0.6833], ["O", 0.8463, 0.934, 0.9107], ["O", 0.5298, 0.0088, 0.9612], ["O", 0.4619, 0.2649, 0.7402], ["O", 0.3363, 0.712, 0.9627], ["O", 0.017, 0.5222, 0.6706], ["Be", 0.8029, 0.951, 0.7515], ["O", 0.2445, 0.294, 0.7669], ["Be", 0.2211, 0.9073, 0.7881], ["Be", 0.8655, 0.3342, 0.898], ["Mg", 0.0003, 0.1625, 0.7899], ["O", 0.836, 0.2014, 0.9633], ["Be", 0.9841, 0.2715, 0.8431], ["Be", 0.4675, 0.4856, 0.8354], ["Be", 0.1616, 0.6699, 0.6821], ["Be", 0.1919, 0.5001, 0.805], ["Be", 0.3201, 0.7193, 0.8983], ["Mg", 0.4674, 0.8818, 0.7666], ["O", 0.9912, 0.3244, 0.9139], ["O", 0.5048, 0.5827, 0.7661], ["Be", 0.6084, 0.6757, 0.6881], ["O", 0.8375, 0.2322, 0.7719], ["Mg", 0.6498, 0.998, 0.6962], ["O", 0.6589, 0.4776, 0.9062], ["O", 0.3093, 0.6681, 0.6705], ["Mg", 0.8581, 0.6819, 0.7179], ["Mg", 0.2692, 0.0681, 0.9218], ["O", 0.655, 0.8204, 0.6705], ["Be", 0.0129, 0.6268, 0.8062], ["O", 0.984, 0.5351, 0.7746], ["O", 0.8351, 0.1495, 0.6696], ["O", 0.8196, 0.0574, 0.7259], ["O", 0.6464, 0.3058, 0.9609], ["O", 0.2179, 0.0327, 0.7635], ["O", 0.0609, 0.7933, 0.8014], ["O", 0.3277, 0.1369, 0.6685], ["O", 0.6797, 0.834, 0.9616], ["Be", 0.5067, 0.1377, 0.7354], ["Be", 0.7497, 0.8059, 0.8881], ["O", 0.3226, 0.9428, 0.8197], ["Be", 0.6084, 0.3192, 0.9199], ["O", 0.6137, 0.0538, 0.842], ["O", 0.1271, 0.1642, 0.9135], ["Mg", 0.6227, 0.7499, 0.8072], ["Be", 0.4606, 0.8592, 0.9443], ["Be", 0.0866, 0.2757, 0.8983], ["O", 0.857, 0.3081, 0.8571], ["Be", 0.6871, 0.4367, 0.8178], ["Be", 0.332, 0.437, 0.6869], ["Be", 0.1335, 0.1711, 0.9503], ["O", 0.2184, 0.5276, 0.7672], ["O", 0.8419, 0.8194, 0.8176], ["O", 0.6726, 0.3487, 0.6708], ["Be", 0.8352, 0.933, 0.9452], ["O", 0.9427, 0.9558, 0.7636], ["Mg", 0.9909, 0.1752, 0.6993], ["O", 0.6575, 0.8579, 0.7671], ["Be", 0.4431, 0.2037, 0.8325], ["O", 0.1452, 0.8019, 0.9624], ["O", 0.8612, 0.55, 0.8281], ["O", 0.1303, 0.3096, 0.9638], ["O", 0.3565, 0.6523, 0.8701], ["O", 0.1952, 0.3074, 0.6695], ["Be", 0.2509, 0.1797, 0.7911], ["Be", 0.1679, 0.6592, 0.9491], ["O", 0.4966, 0.0033, 0.6678], ["O", 0.0397, 0.0043, 0.6685], ["O", 0.711, 0.2491, 0.9118], ["Be", 0.1713, 0.1008, 0.847], ["Be", 0.8028, 0.5762, 0.8931], ["Be", 0.6886, 0.2211, 0.777], ["Be", 0.1603, 0.6448, 0.7574], ["Be", 0.2865, 0.4692, 0.8615], ["Be", 0.9214, 0.8098, 0.787], ["O", 0.5952, 0.6823, 0.9071], ["O", 0.0379, 0.5031, 0.9632], ["O", 0.6632, 0.8452, 0.8624], ["O", 0.3735, 0.0062, 0.7179], ["Be", 0.5293, 0.7691, 0.8861], ["O", 0.6757, 0.1961, 0.7198], ["Be", 0.1561, 0.4602, 0.7321], ["Be", 0.5125, 0.2721, 0.7743], ["Be", 0.3366, 0.4673, 0.7621], ["O", 0.1735, 0.6369, 0.8218]]}, "structure_after_r2scan": {"lattice_angstrom": [[9.228, 5.328, 0.0], [-9.228, 5.328, 0.0], [0.0, 0.0, 43.358]], "sites_fractional": [["Si", 0.0, 0.4978, 0.6328], ["Si", 0.1687, 0.8293, 0.6299], ["Si", 0.005, 0.9973, 0.6306], ["Si", 0.1711, 0.3274, 0.6314], ["Si", 0.3316, 0.6663, 0.6326], ["Si", 0.3358, 0.1609, 0.6306], ["Si", 0.5004, 0.501, 0.6325], ["Si", 0.6669, 0.8304, 0.6327], ["Si", 0.5031, 0.9999, 0.6306], ["Si", 0.6691, 0.334, 0.6342], ["Si", 0.8417, 0.6709, 0.634], ["Si", 0.8338, 0.1621, 0.6329], ["C", 0.1665, 0.6627, 0.6168], ["C", 0.3352, 0.9965, 0.6163], ["C", 0.1699, 0.1637, 0.6163], ["C", 0.3338, 0.4997, 0.6182], ["C", 0.5008, 0.8308, 0.6179], ["C", 0.5008, 0.3331, 0.619], ["C", 0.6701, 0.6647, 0.619], ["C", 0.8353, 0.9959, 0.618], ["C", 0.67, 0.1679, 0.6178], ["C", 0.8352, 0.5005, 0.6189], ["C", 0.0034, 0.8321, 0.6165], ["C", 0.0029, 0.331, 0.6192], ["Si", 0.1665, 0.6658, 0.5737], ["Si", 0.3334, 0.9993, 0.5733], ["Si", 0.1671, 0.1661, 0.5733], ["Si", 0.3331, 0.5001, 0.5742], ["Si", 0.4999, 0.8326, 0.5742], ["Si", 0.5003, 0.3336, 0.5745], ["Si", 0.6676, 0.6661, 0.5746], ["Si", 0.8333, 0.9989, 0.5743], ["Si", 0.6676, 0.1674, 0.5744], ["Si", 0.8336, 0.5003, 0.5748], ["Si", 0.0001, 0.8327, 0.5735], ["Si", 0.0004, 0.3331, 0.5746], ["C", 0.1667, 0.5, 0.5596], ["C", 0.3333, 0.8333, 0.5596], ["C", 0.1667, 1.0, 0.5596], ["C", 0.3333, 0.3333, 0.5596], ["C", 0.5, 0.6667, 0.5596], ["C", 0.5, 0.1667, 0.5596], ["C", 0.6667, 0.5, 0.5596], ["C", 0.8333, 0.8333, 0.5596], ["C", 0.6667, 1.0, 0.5596], ["C", 0.8333, 0.3333, 0.5596], ["C", 0.0, 0.6667, 0.5596], ["C", 0.0, 0.1667, 0.5596], ["Si", 0.1667, 0.5, 0.5159], ["Si", 0.3333, 0.8333, 0.5159], ["Si", 0.1667, 1.0, 0.5159], ["Si", 0.3333, 0.3333, 0.5159], ["Si", 0.5, 0.6667, 0.5159], ["Si", 0.5, 0.1667, 0.5159], ["Si", 0.6667, 0.5, 0.5159], ["Si", 0.8333, 0.8333, 0.5159], ["Si", 0.6667, 1.0, 0.5159], ["Si", 0.8333, 0.3333, 0.5159], ["Si", 0.0, 0.6667, 0.5159], ["Si", 0.0, 0.1667, 0.5159], ["C", 0.1667, 0.6667, 0.5014], ["C", 0.3333, 0.0, 0.5014], ["C", 0.1667, 0.1667, 0.5014], ["C", 0.3333, 0.5, 0.5014], ["C", 0.5, 0.8333, 0.5014], ["C", 0.5, 0.3333, 0.5014], ["C", 0.6667, 0.6667, 0.5014], ["C", 0.8333, 0.0, 0.5014], ["C", 0.6667, 0.1667, 0.5014], ["C", 0.8333, 0.5, 0.5014], ["C", 0.0, 0.8333, 0.5014], ["C", 0.0, 0.3333, 0.5014], ["Si", 0.1667, 0.6667, 0.4578], ["Si", 0.3333, 0.0, 0.4578], ["Si", 0.1667, 0.1667, 0.4578], ["Si", 0.3333, 0.5, 0.4578], ["Si", 0.5, 0.8333, 0.4578], ["Si", 0.5, 0.3333, 0.4578], ["Si", 0.6667, 0.6667, 0.4578], ["Si", 0.8333, 0.0, 0.4578], ["Si", 0.6667, 0.1667, 0.4578], ["Si", 0.8333, 0.5, 0.4578], ["Si", 0.0, 0.8333, 0.4578], ["Si", 0.0, 0.3333, 0.4578], ["C", 1.0, 0.5, 0.4434], ["C", 0.1667, 0.8333, 0.4434], ["C", 0.0, 0.0, 0.4434], ["C", 0.1667, 0.3333, 0.4434], ["C", 0.3333, 0.6667, 0.4434], ["C", 0.3333, 0.1667, 0.4434], ["C", 0.5, 0.5, 0.4434], ["C", 0.6667, 0.8333, 0.4434], ["C", 0.5, 1.0, 0.4434], ["C", 0.6667, 0.3333, 0.4434], ["C", 0.8333, 0.6667, 0.4434], ["C", 0.8333, 0.1667, 0.4434], ["Si", 1.0, 0.5, 0.3998], ["Si", 0.1667, 0.8333, 0.3998], ["Si", 0.0, 0.0, 0.3998], ["Si", 0.1667, 0.3333, 0.3998], ["Si", 0.3333, 0.6667, 0.3998], ["Si", 0.3333, 0.1667, 0.3998], ["Si", 0.5, 0.5, 0.3998], ["Si", 0.6667, 0.8333, 0.3998], ["Si", 0.5, 1.0, 0.3998], ["Si", 0.6667, 0.3333, 0.3998], ["Si", 0.8333, 0.6667, 0.3998], ["Si", 0.8333, 0.1667, 0.3998], ["C", 0.1667, 0.6667, 0.3852], ["C", 0.3333, 0.0, 0.3852], ["C", 0.1667, 0.1667, 0.3852], ["C", 0.3333, 0.5, 0.3852], ["C", 0.5, 0.8333, 0.3852], ["C", 0.5, 0.3333, 0.3852], ["C", 0.6667, 0.6667, 0.3852], ["C", 0.8333, 0.0, 0.3852], ["C", 0.6667, 0.1667, 0.3852], ["C", 0.8333, 0.5, 0.3852], ["C", 0.0, 0.8333, 0.3852], ["C", 0.0, 0.3333, 0.3852], ["H", 0.1667, 0.6667, 0.3605], ["H", 0.3333, 0.0, 0.3605], ["H", 0.1667, 0.1667, 0.3605], ["H", 0.3333, 0.5, 0.3605], ["H", 0.5, 0.8333, 0.3605], ["H", 0.5, 0.3333, 0.3605], ["H", 0.6667, 0.6667, 0.3605], ["H", 0.8333, 0.0, 0.3605], ["H", 0.6667, 0.1667, 0.3605], ["H", 0.8333, 0.5, 0.3605], ["H", 0.0, 0.8333, 0.3605], ["H", 0.0, 0.3333, 0.3605], ["Si", 0.0025, 0.5006, 0.0006], ["Si", 0.163, 0.8306, 0.0006], ["Si", 0.9954, 0.0033, 0.0019], ["Si", 0.1604, 0.3325, 0.0012], ["Si", 0.333, 0.6737, 0.0005], ["Si", 0.3211, 0.1642, 0.9987], ["Si", 0.4995, 0.5057, 0.9981], ["Si", 0.667, 0.8333, 0.0008], ["Si", 0.504, 0.0035, 0.9994], ["Si", 0.6591, 0.3308, 0.9979], ["Si", 0.8365, 0.6724, 0.9977], ["Si", 0.8307, 0.1732, 0.0013], ["C", 0.1656, 0.668, 0.0157], ["C", 0.3328, 0.0007, 0.0124], ["C", 0.1621, 0.168, 0.016], ["C", 0.3307, 0.5028, 0.0129], ["C", 0.5016, 0.8356, 0.0145], ["C", 0.4936, 0.3339, 0.0121], ["C", 0.6685, 0.6679, 0.0141], ["C", 0.8289, 0.0028, 0.0148], ["C", 0.6637, 0.1693, 0.0151], ["C", 0.8314, 0.5009, 0.0117], ["C", 0.9999, 0.837, 0.0146], ["C", 0.9976, 0.3349, 0.0162], ["Si", 0.1664, 0.6666, 0.0585], ["Si", 0.3335, 0.0003, 0.0572], ["Si", 0.1661, 0.1669, 0.0586], ["Si", 0.3328, 0.5004, 0.0574], ["Si", 0.5005, 0.8337, 0.0581], ["Si", 0.4987, 0.3334, 0.0568], ["Si", 0.6674, 0.6665, 0.0576], ["Si", 0.8322, 0.0004, 0.0583], ["Si", 0.6659, 0.1671, 0.0581], ["Si", 0.8326, 0.5, 0.0569], ["Si", 0.9999, 0.8337, 0.058], ["Si", 0.9995, 0.3335, 0.0588], ["C", 0.1667, 0.5, 0.0725], ["C", 0.3333, 0.8333, 0.0725], ["C", 0.1667, 1.0, 0.0725], ["C", 0.3333, 0.3333, 0.0725], ["C", 0.5, 0.6667, 0.0725], ["C", 0.5, 0.1667, 0.0725], ["C", 0.6667, 0.5, 0.0725], ["C", 0.8333, 0.8333, 0.0725], ["C", 0.6667, 1.0, 0.0725], ["C", 0.8333, 0.3333, 0.0725], ["C", 0.0, 0.6667, 0.0725], ["C", 0.0, 0.1667, 0.0725], ["Si", 0.1667, 0.5, 0.1161], ["Si", 0.3333, 0.8333, 0.1161], ["Si", 0.1667, 1.0, 0.1161], ["Si", 0.3333, 0.3333, 0.1161], ["Si", 0.5, 0.6667, 0.1161], ["Si", 0.5, 0.1667, 0.1161], ["Si", 0.6667, 0.5, 0.1161], ["Si", 0.8333, 0.8333, 0.1161], ["Si", 0.6667, 1.0, 0.1161], ["Si", 0.8333, 0.3333, 0.1161], ["Si", 0.0, 0.6667, 0.1161], ["Si", 0.0, 0.1667, 0.1161], ["C", 0.1667, 0.6667, 0.1307], ["C", 0.3333, 0.0, 0.1307], ["C", 0.1667, 0.1667, 0.1307], ["C", 0.3333, 0.5, 0.1307], ["C", 0.5, 0.8333, 0.1307], ["C", 0.5, 0.3333, 0.1307], ["C", 0.6667, 0.6667, 0.1307], ["C", 0.8333, 0.0, 0.1307], ["C", 0.6667, 0.1667, 0.1307], ["C", 0.8333, 0.5, 0.1307], ["C", 0.0, 0.8333, 0.1307], ["C", 0.0, 0.3333, 0.1307], ["Si", 0.1667, 0.6667, 0.1742], ["Si", 0.3333, 0.0, 0.1742], ["Si", 0.1667, 0.1667, 0.1742], ["Si", 0.3333, 0.5, 0.1742], ["Si", 0.5, 0.8333, 0.1742], ["Si", 0.5, 0.3333, 0.1742], ["Si", 0.6667, 0.6667, 0.1742], ["Si", 0.8333, 0.0, 0.1742], ["Si", 0.6667, 0.1667, 0.1742], ["Si", 0.8333, 0.5, 0.1742], ["Si", 0.0, 0.8333, 0.1742], ["Si", 0.0, 0.3333, 0.1742], ["C", 1.0, 0.5, 0.1886], ["C", 0.1667, 0.8333, 0.1886], ["C", 0.0, 0.0, 0.1886], ["C", 0.1667, 0.3333, 0.1886], ["C", 0.3333, 0.6667, 0.1886], ["C", 0.3333, 0.1667, 0.1886], ["C", 0.5, 0.5, 0.1886], ["C", 0.6667, 0.8333, 0.1886], ["C", 0.5, 1.0, 0.1886], ["C", 0.6667, 0.3333, 0.1886], ["C", 0.8333, 0.6667, 0.1886], ["C", 0.8333, 0.1667, 0.1886], ["Si", 1.0, 0.5, 0.2323], ["Si", 0.1667, 0.8333, 0.2323], ["Si", 0.0, 0.0, 0.2323], ["Si", 0.1667, 0.3333, 0.2323], ["Si", 0.3333, 0.6667, 0.2323], ["Si", 0.3333, 0.1667, 0.2323], ["Si", 0.5, 0.5, 0.2323], ["Si", 0.6667, 0.8333, 0.2323], ["Si", 0.5, 1.0, 0.2323], ["Si", 0.6667, 0.3333, 0.2323], ["Si", 0.8333, 0.6667, 0.2323], ["Si", 0.8333, 0.1667, 0.2323], ["C", 0.1667, 0.6667, 0.2468], ["C", 0.3333, 0.0, 0.2468], ["C", 0.1667, 0.1667, 0.2468], ["C", 0.3333, 0.5, 0.2468], ["C", 0.5, 0.8333, 0.2468], ["C", 0.5, 0.3333, 0.2468], ["C", 0.6667, 0.6667, 0.2468], ["C", 0.8333, 0.0, 0.2468], ["C", 0.6667, 0.1667, 0.2468], ["C", 0.8333, 0.5, 0.2468], ["C", 0.0, 0.8333, 0.2468], ["C", 0.0, 0.3333, 0.2468], ["H", 0.1667, 0.6667, 0.2715], ["H", 0.3333, 0.0, 0.2715], ["H", 0.1667, 0.1667, 0.2715], ["H", 0.3333, 0.5, 0.2715], ["H", 0.5, 0.8333, 0.2715], ["H", 0.5, 0.3333, 0.2715], ["H", 0.6667, 0.6667, 0.2715], ["H", 0.8333, 0.0, 0.2715], ["H", 0.6667, 0.1667, 0.2715], ["H", 0.8333, 0.5, 0.2715], ["H", 0.0, 0.8333, 0.2715], ["H", 0.0, 0.3333, 0.2715], ["O", 0.6045, 0.2876, 0.8407], ["O", 0.3189, 0.1526, 0.8574], ["Be", 0.4639, 0.9354, 0.8255], ["O", 0.1133, 0.0965, 0.8144], ["O", 0.1092, 0.766, 0.8647], ["O", 0.3013, 0.4856, 0.7167], ["O", 0.4224, 0.4285, 0.8722], ["Be", 0.23, 0.9102, 0.7373], ["Be", 0.0711, 0.6459, 0.8886], ["O", 0.9897, 0.3365, 0.7214], ["O", 0.4635, 0.831, 0.9102], ["O", 0.0371, 0.3437, 0.8093], ["Be", 0.5584, 0.723, 0.7428], ["O", 0.8723, 0.7082, 0.6713], ["O", 0.8592, 0.703, 0.9602], ["Be", 0.6781, 0.2028, 0.8514], ["Be", 0.3974, 0.2684, 0.8816], ["Be", 0.7897, 0.665, 0.8379], ["O", 0.408, 0.2474, 0.8023], ["O", 0.0272, 0.9759, 0.8645], ["Be", 0.6442, 0.5946, 0.7529], ["O", 0.8339, 0.4749, 0.7216], ["O", 0.1477, 0.6094, 0.7186], ["O", 0.1245, 0.3234, 0.8649], ["O", 0.0628, 0.8827, 0.9141], ["O", 0.4605, 0.7949, 0.8133], ["Be", 0.072, 0.9854, 0.7412], ["Be", 0.8206, 0.1989, 0.7349], ["Be", 0.7152, 0.9872, 0.8478], ["Be", 0.998, 0.3338, 0.9495], ["O", 0.267, 0.1429, 0.9627], ["Be", 0.035, 0.8488, 0.6828], ["O", 0.8748, 0.0777, 0.8342], ["O", 0.4675, 0.7747, 0.7242], ["O", 0.6218, 0.5476, 0.8259], ["O", 0.246, 0.8047, 0.7619], ["Be", 0.9389, 0.9694, 0.8337], ["O", 0.6601, 0.6706, 0.7202], ["O", 0.6842, 0.3638, 0.7817], ["Be", 0.3355, 0.6523, 0.708], ["Be", 0.0069, 0.9987, 0.9019], ["Be", 0.9516, 0.371, 0.7842], ["Be", 0.3835, 0.0318, 0.6843], ["O", 0.8304, 0.7084, 0.8749], ["O", 0.4419, 0.2215, 0.91], ["Be", 0.1789, 0.791, 0.8323], ["Be", 0.0152, 0.8289, 0.8774], ["O", 0.9116, 0.5147, 0.8884], ["Be", 0.9755, 0.4707, 0.7077], ["O", 0.055, 0.8506, 0.7194], ["O", 0.1538, 0.1344, 0.7177], ["Be", 0.3386, 0.6661, 0.833], ["O", 0.8011, 0.6385, 0.7641], ["O", 0.1611, 0.8161, 0.6685], ["O", 0.1735, 0.66, 0.9136], ["Be", 0.7102, 0.3336, 0.7038], ["Be", 0.5986, 0.6734, 0.9439], ["O", 0.4874, 0.5196, 0.6711], ["Be", 0.6924, 0.1909, 0.9464], ["Be", 0.8219, 0.4975, 0.7611], ["O", 0.5111, 0.5339, 0.9613], ["Be", 0.0108, 0.7981, 0.9453], ["Be", 0.2877, 0.2007, 0.7425], ["Be", 0.5479, 0.5168, 0.8971], ["O", 0.3322, 0.5044, 0.8246], ["O", 0.5316, 0.0847, 0.7707], ["O", 0.9823, 0.0117, 0.9637], ["Be", 0.8808, 0.4568, 0.8545], ["Be", 0.1874, 0.1299, 0.6835], ["O", 0.8431, 0.9275, 0.9109], ["O", 0.5277, 0.0048, 0.9613], ["O", 0.4588, 0.2583, 0.7407], ["O", 0.3341, 0.7091, 0.9629], ["O", 0.0135, 0.5174, 0.6707], ["Be", 0.7985, 0.9417, 0.7511], ["O", 0.2413, 0.2869, 0.7667], ["Be", 0.2162, 0.8992, 0.7879], ["Be", 0.8611, 0.3254, 0.8981], ["Mg", 0.9889, 0.1495, 0.7905], ["O", 0.8346, 0.1992, 0.9636], ["Be", 0.9785, 0.2632, 0.8432], ["Be", 0.4607, 0.4722, 0.8353], ["Be", 0.1575, 0.6647, 0.6818], ["Be", 0.1859, 0.4904, 0.8051], ["Be", 0.3172, 0.7125, 0.8985], ["Mg", 0.4624, 0.8715, 0.7664], ["O", 0.9877, 0.3178, 0.9141], ["O", 0.5001, 0.5737, 0.7658], ["Be", 0.6068, 0.6735, 0.6876], ["O", 0.8317, 0.2229, 0.772], ["Mg", 0.6478, 0.9944, 0.6957], ["O", 0.6555, 0.4698, 0.9065], ["O", 0.3054, 0.6633, 0.6707], ["Mg", 0.8533, 0.6734, 0.7175], ["Mg", 0.2662, 0.0592, 0.9225], ["O", 0.6529, 0.819, 0.6705], ["Be", 0.0068, 0.618, 0.8061], ["O", 0.9778, 0.5257, 0.7747], ["O", 0.8321, 0.1468, 0.6697], ["O", 0.8167, 0.0499, 0.7258], ["O", 0.6435, 0.3007, 0.961], ["O", 0.2133, 0.0241, 0.7634], ["O", 0.0556, 0.7846, 0.8012], ["O", 0.3254, 0.1341, 0.6689], ["O", 0.6773, 0.8299, 0.9616], ["Be", 0.5012, 0.1289, 0.7361], ["Be", 0.7462, 0.7982, 0.8885], ["O", 0.3178, 0.9337, 0.8195], ["Be", 0.6043, 0.311, 0.9199], ["O", 0.6067, 0.0429, 0.8427], ["O", 0.1236, 0.1578, 0.9135], ["Mg", 0.6143, 0.7346, 0.8062], ["Be", 0.4582, 0.8545, 0.9446], ["Be", 0.0825, 0.2683, 0.8983], ["O", 0.8513, 0.2986, 0.8574], ["Be", 0.682, 0.4269, 0.8182], ["Be", 0.3295, 0.4327, 0.6867], ["Be", 0.1316, 0.1666, 0.9503], ["O", 0.2125, 0.5188, 0.7672], ["O", 0.836, 0.8099, 0.8177], ["O", 0.6681, 0.3427, 0.6709], ["Be", 0.8324, 0.9303, 0.9454], ["O", 0.938, 0.9474, 0.7638], ["Mg", 0.9874, 0.1687, 0.6988], ["O", 0.6535, 0.8485, 0.7669], ["Be", 0.4376, 0.1929, 0.8325], ["O", 0.1428, 0.7989, 0.9626], ["O", 0.8556, 0.5403, 0.8284], ["O", 0.1287, 0.3055, 0.9638], ["O", 0.3519, 0.6434, 0.8705], ["O", 0.1926, 0.3057, 0.6695], ["Be", 0.2463, 0.1765, 0.7916], ["Be", 0.1663, 0.656, 0.9493], ["O", 0.4951, 0.0014, 0.668], ["O", 0.0361, 0.0006, 0.6687], ["O", 0.7066, 0.2404, 0.9119], ["Be", 0.1658, 0.09, 0.8468], ["Be", 0.7996, 0.5679, 0.8933], ["Be", 0.6815, 0.2101, 0.7768], ["Be", 0.1554, 0.6367, 0.7574], ["Be", 0.281, 0.4599, 0.8615], ["Be", 0.9175, 0.8026, 0.7872], ["O", 0.5912, 0.6734, 0.9074], ["O", 0.0371, 0.4999, 0.9633], ["O", 0.6592, 0.8367, 0.863], ["O", 0.369, 0.0001, 0.7179], ["Be", 0.5253, 0.7602, 0.8864], ["O", 0.6716, 0.1891, 0.7201], ["Be", 0.1511, 0.4536, 0.7318], ["Be", 0.509, 0.2748, 0.7745], ["Be", 0.3313, 0.4591, 0.7613], ["O", 0.1688, 0.6278, 0.8219]]}, "definitions": "The barrier for holes is the channel's valence edge less the insulator's, and that for electrons is the insulator's conduction edge less the channel's. By our own rule, the glass's valence edge passes over one filled level for every 20 anions, which in oxides usually puts it 0.2 to 0.7 eV under the highest, and with nitrogen can put it further. Its conduction edge passes over up to as many empty levels that are spread over fewer than ten atoms.", "run_times": ["r²SCAN and HSE06 on the channel's crystal (8 atoms): 8 s on 16 vCPUs (Intel Xeon).", "melt, quench and vibrations of the glass with PET-MAD, 6 runs (150 atoms): 2,165 to 2,335 s each on 4 vCPUs (Intel Xeon).", "r²SCAN relaxation of the glass in the DFT code, 6 runs (150 atoms): 106 to 310 s each on 16 vCPUs (AMD EPYC, Intel Xeon).", "levels of the glass in the DFT code, once with HSE06 and twice with dielectric-dependent PBE0, 6 runs (150 atoms): 158 to 509 s each on 16 vCPUs (AMD EPYC, Intel Xeon).", "melt and quench of the insulator on the channel with PET-MAD, 10 runs (320 atoms): 1,686 to 2,667 s each on 16 vCPUs (AMD EPYC).", "r²SCAN relaxation of the stack in the DFT code, 10 runs (416 atoms): 156 to 467 s each on 16 vCPUs (AMD EPYC, Intel Xeon)."]}